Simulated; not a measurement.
{"formula": "Ba3EuBr4F4", "space_group": "P4mm", "property": "relaxed structure and formation energy", "method": {"name": "r²SCAN+rVV10", "program": "dft"}, "notes": ["A learned potential took the relaxation's first steps, and DFT finished it. No distortion of lower symmetry was looked for, except any that an order of spins or orbitals brings, so the crystal may be unstable against one.", "The hull is built from a list of measured and predicted phases of these elements, in the same method. Most of those were relaxed by a learned potential and then loosely by DFT, which in a few left the potential's cell as it was.", "A label such as Ba1 counts that element's sites, in the structure's order.", "Our list of phases has no other structure of this formula, so none was compared.", "r²SCAN can make the volume of a compound of divalent Eu 5% too small.", "r²SCAN+rVV10 can choose the wrong magnetic order, or give one to a crystal that really has none."], "caution": "Some of these results are doubtful; see the notes after them.", "values": {"formation_energy_eV_per_atom": -3.427, "energy_above_hull_meV_per_atom": 12, "cohesive_energy_eV_per_atom": 4.97, "band_gap_eV": 1.15, "gap_is_direct": false, "least_direct_gap_eV": 1.18, "density_g_per_cm3": 5.54, "volume_Å3_per_atom": 23.96, "magnetic_order": "ferromagnetic", "kind_of_order_is_decided_in_this_method": false, "net_moment_μB_per_formula_unit": 7.0, "dimensions_of_bonding": 3, "is_polar": true, "nearest_neighbours_Å": {"Eu–F": 2.55, "Ba–F": 2.64, "Eu–Br": 3.23, "Br–F": 3.24, "Ba–Br": 3.35}, "neighbours": {"Ba1, Ba2 and Ba3": "4 F at 2.64 to 2.65 Å and 5 Br at 3.35 to 3.45 Å [more Br from 3.80 Å]", "Eu": "4 F at 2.55 Å and 5 Br (1 at 3.23 and 4 at 3.31 Å) [1 more Br at 3.91 Å]", "Br1": "4 F at 3.24 Å, 4 Eu at 3.31 Å and 1 Ba at 3.35 Å", "Br2 and Br4": "5 Ba at 3.35 to 3.45 Å", "Br3": "1 Eu at 3.23 Å and 4 Ba at 3.35 Å", "F1": "2 Eu at 2.55 Å and 2 Ba at 2.64 Å", "F2": "4 Ba (2 at 2.64 and 2 at 2.65 Å)"}, "lowest_mixture_of_other_formulas": [{"formula": "BaBrF", "space_group": "P4/nmm", "share_of_atoms": 0.75, "formation_energy_eV_per_atom": -3.477, "structure_is_from": "the Materials Project"}, {"formula": "EuBrF", "space_group": "P4/nmm", "share_of_atoms": 0.25, "formation_energy_eV_per_atom": -3.324, "structure_is_by_analogy": true}], "energy_above_that_mixture_meV_per_atom": 12}, "structure": {"cell": {"a": 4.42, "c": 14.713}, "sites": [["Ba", "1a", 0, 0, 0], ["Ba", "1a", 0, 0, 0.4862], ["Ba", "1b", 0.5, 0.5, 0.6841], ["Eu", "1b", 0.5, 0.5, 0.1842], ["Br", "1a", 0, 0, 0.2584], ["Br", "1a", 0, 0, 0.7667], ["Br", "1b", 0.5, 0.5, 0.4034], ["Br", "1b", 0.5, 0.5, 0.9187], ["F", "2c", 0.5, 0, 0.0978], ["F", "2c", 0.5, 0, 0.5855]], "relaxed_in": "r²SCAN+rVV10", "before_relaxation": {"source": "a calculated one, made by putting other elements into a structure from the Materials Project or the Crystallography Open Database and relaxing it with the learned potential PET-OMat", "space_group": "P4mm", "cell": {"a": 4.505, "c": 15.001}, "sites": [["Ba", "1a", 0, 0, 0], ["Ba", "1a", 0, 0, 0.4842], ["Ba", "1b", 0.5, 0.5, 0.6831], ["Eu", "1b", 0.5, 0.5, 0.1835], ["Br", "1a", 0, 0, 0.2587], ["Br", "1a", 0, 0, 0.7674], ["Br", "1b", 0.5, 0.5, 0.3994], ["Br", "1b", 0.5, 0.5, 0.9197], ["F", "2c", 0.5, 0, 0.0995], ["F", "2c", 0.5, 0, 0.5837]]}}, "notes_on_the_results": {"notes": ["The lowest orders that were compared lie within 1 meV per magnetic atom of each other, so in this method the crystal would order only below about 10 K, if at all, unless other pairs of spins couple more strongly.", "Through their 5 Br and 4 F, Ba1 and Ba2 each share faces with 4 Ba, edges with 4 Ba and 4 Eu, and corners with 4 Ba. Through its 5 Br and 4 F, Ba3 shares faces with 4 Ba, edges with 8 Ba, and corners with 4 Ba. Through its 5 Br and 4 F, Eu shares faces with 4 Eu, edges with 8 Ba, and corners with 4 Eu.", "The formation energy is relative to bcc Ba, distorted bcc Eu (antiferromagnetic in r²SCAN+rVV10), solid Br₂ and F₂ molecules.", "The magnetic order is undecided, since the lowest states are too close to rank with confidence.", "The band gap is indirect, from M to Γ. Both edges of the gap belong to the majority spin. The least direct gap within one spin lies at Γ. r²SCAN puts europium's filled 4f states too high, so the real gap may be much wider than r²SCAN's."], "on_the_method": {"known_error": "On compounds with a large volume per atom in our tests, it missed measured formation enthalpies by 0.06 eV per atom and volumes by 1.7% on average. Its competing phases and elements may have used any of our builds. Put on one zero, their energies agreed within 0.13 meV per atom in nine of ten, but about one magnetic run in fifty ended in another state."}}, "run_times": {"relaxation_and_ground_state": ["r²SCAN+rVV10 single point, 9 runs (spin-polarised): from 19 s (12 atoms, 32 k-points, light settings) to 46 s (24 atoms, 25 k-points, light settings) on 4 vCPUs (Intel Xeon), summing to 4.6 min.", "r²SCAN+rVV10 single point, 3 runs (spin-polarised): from 9 s (12 atoms, 144 k-points) to 20 s (24 atoms, 72 k-points) on 16 vCPUs (Intel Xeon), summing to 48 s.", "r²SCAN+rVV10 relaxation (12 atoms, 32 k-points, spin-polarised, 6 steps): 26 s on 16 vCPUs (Intel Xeon).", "r²SCAN+rVV10 single point with band energies, 2 runs (12 atoms, 144 k-points, spin-polarised): 23 s (bands at 12 k-points) and 26 s (bands at 42 k-points) on 16 vCPUs (Intel Xeon).", "Together these used 51 vCPU-minutes."]}}